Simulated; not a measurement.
{"series": "Core levels after adsorption of NF3 on monoclinic ZrO₂(-111)", "what_changes": "how the surface is ended", "about": "These values are gathered from the members' own records, and the series may have further members that aren't given here. A pair of members is compared in the methods that have both. The methods disagree on it if two put it in opposite orders, each by more than any stated margin, and it's otherwise too close to tell if one is within that margin. Signs are counted likewise. A percentage is null where the mean size is within the margin. Agreement between methods doesn't show that they're right.", "quantities": [{"quantity": "F 1s binding energy from the clean face's vacuum level, in eV", "methods_and_checks": ["Plane-wave PAW DFT in VASP 6.6.1, as the difference of total energies with and without a core hole, corrected on a surface for the hole's periodic images. Each functional takes the same structure, which r²SCAN+rVV10 in our DFT code relaxed, mostly from a learned potential's proposal. Each element's binding energies are tied to one measured line, so the functionals' agreement on their size shows little, and it's their changes between members that test them. The runs have a frozen core, and on our test molecules r²SCAN's 2p shifts of Al, Si, P and S were on average 6 to 7% larger than all-electron PySCF's, by up to 0.6 eV, and some metals' were off by as large a share or more. A small shift whose initial- and final-state parts nearly cancel can be off by a larger one. A member with unlike atoms of an element gives the sort that its note names. Unless the quantity names an element, that atom can be of another element from one member to the next, as the one that binds comes first. Outside metals each face has its own zero, its vacuum level, so a change of binding energy between faces includes that of their potentials, and spectra wouldn't show it as it stands. Members can differ in their site and coverage, and their own records have the known errors."], "members": [{"member": "bare monoclinic ZrO₂(-111)", "note": "1s of F in NF3, bonded to N; its own record has a doubt; its sort is unchecked against measurements. Its energy was slow to settle, probably as electrons drifted into a level that the hole pulls down, so every functional's value may include some or all of that transfer.", "HSE06": 694.06, "PBEsol": 693.71}, {"member": "hydroxylated monoclinic ZrO₂(-111), with 4.5 bridging OH per nm²", "note": "1s of F in NF3, bonded to N; its own record has a doubt; its sort is unchecked against measurements. Its energy was slow to settle, probably as electrons drifted into a level that the hole pulls down, so every functional's value may include some or all of that transfer.", "r²SCAN": 693.26, "HSE06": 693.56, "PBEsol": 693.22}]}, {"quantity": "shift from free NF3's F bonded to N, in eV", "methods_and_checks": ["Plane-wave PAW DFT in VASP 6.6.1, as the difference of total energies with and without a core hole, corrected on a surface for the hole's periodic images. Each functional takes the same structure, which r²SCAN+rVV10 in our DFT code relaxed, mostly from a learned potential's proposal. Each element's binding energies are tied to one measured line, so the functionals' agreement on their size shows little, and it's their changes between members that test them. The runs have a frozen core, and on our test molecules r²SCAN's 2p shifts of Al, Si, P and S were on average 6 to 7% larger than all-electron PySCF's, by up to 0.6 eV, and some metals' were off by as large a share or more. A small shift whose initial- and final-state parts nearly cancel can be off by a larger one. A member with unlike atoms of an element gives the sort that its note names. Unless the quantity names an element, that atom can be of another element from one member to the next, as the one that binds comes first. Outside metals each face has its own zero, its vacuum level, so a change of binding energy between faces includes that of their potentials, and spectra wouldn't show it as it stands. Members can differ in their site and coverage, and their own records have the known errors."], "members": [{"member": "bare monoclinic ZrO₂(-111)", "note": "1s of F in NF3, bonded to N; counted from free NF3's F bonded to N; its own record has a doubt; its sort is unchecked against measurements. Its energy was slow to settle, probably as electrons drifted into a level that the hole pulls down, so every functional's value may include some or all of that transfer.", "HSE06": -0.79, "PBEsol": -1.06}, {"member": "hydroxylated monoclinic ZrO₂(-111), with 4.5 bridging OH per nm²", "note": "1s of F in NF3, bonded to N; counted from free NF3's F bonded to N; its own record has a doubt; its sort is unchecked against measurements. Its energy was slow to settle, probably as electrons drifted into a level that the hole pulls down, so every functional's value may include some or all of that transfer.", "r²SCAN": -1.54, "HSE06": -1.29, "PBEsol": -1.55}]}, {"quantity": "shift from the substrate's own line, of a surface atom that the species has changed, in eV", "methods_and_checks": ["Plane-wave PAW DFT in VASP 6.6.1, as the difference of total energies with and without a core hole, corrected on a surface for the hole's periodic images. Each functional takes the same structure, which r²SCAN+rVV10 in our DFT code relaxed, mostly from a learned potential's proposal. Each element's binding energies are tied to one measured line, so the functionals' agreement on their size shows little, and it's their changes between members that test them. The runs have a frozen core, and on our test molecules r²SCAN's 2p shifts of Al, Si, P and S were on average 6 to 7% larger than all-electron PySCF's, by up to 0.6 eV, and some metals' were off by as large a share or more. A small shift whose initial- and final-state parts nearly cancel can be off by a larger one. A member with unlike atoms of an element gives the sort that its note names. Unless the quantity names an element, that atom can be of another element from one member to the next, as the one that binds comes first. Outside metals each face has its own zero, its vacuum level, so a change of binding energy between faces includes that of their potentials, and spectra wouldn't show it as it stands. Members can differ in their site and coverage, and their own records have the known errors."], "members": [{"member": "bare monoclinic ZrO₂(-111)", "note": "3d5/2 of surface Zr bonded to 6 O, and to N of the species; its sort is unchecked against measurements", "r²SCAN": 0.04, "HSE06": 0.06, "PBEsol": 0.03}, {"member": "hydroxylated monoclinic ZrO₂(-111), with 4.5 bridging OH per nm²", "note": "3d5/2 of surface Zr bonded to 6 O, and to N of the species; its sort is unchecked against measurements", "r²SCAN": -0.23, "HSE06": -0.24, "PBEsol": -0.21}], "agreement": {"margin": 0.1, "all methods": {"on_each_member's_sign": {"disagree": 0}, "on_each_pair's_order": {"disagree": 0}}, "HSE06 against r²SCAN": {"on_each_member's_sign": {"disagree": 0}, "on_each_pair's_order": {"disagree": 0}, "mean_difference": 0.005, "mean_absolute_difference_as_percent_of_the_mean_size": 11.1, "mean_absolute_difference_in_changes_between_members_as_percent_of_their_mean_size": 11.1}, "PBEsol against r²SCAN": {"on_each_member's_sign": {"disagree": 0}, "on_each_pair's_order": {"disagree": 0}, "mean_difference": 0.005, "mean_absolute_difference_as_percent_of_the_mean_size": 11.1, "mean_absolute_difference_in_changes_between_members_as_percent_of_their_mean_size": 11.1}}}]}